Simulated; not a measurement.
{"formula": "DyFeGe2", "space_group": "P2_1/m", "property": "orbital make-up of the electronic states", "method": {"name": "r²SCAN, with Löwdin's projections of the states", "program": "our DFT code", "known_error": "In our tests on 61 crystals, our DFT code and VASP agreed within 0.05 eV on a centre and 1 point on a share nine times in ten, but another choice of orbitals often changes a share by 10 to 60% of itself, and typically moves a centre by 0.1 eV, or by 0.3 for an early metal's d and 0.7 for a metal's p."}, "notes": ["Our DFT code projects the states on free atoms' orbitals, made orthogonal by Löwdin's method, and our own script averages over energy, so counts and shares are approximate.", "A shell's centre is the mean energy of the middle 80% of its filled states, over all its element's atoms, and its marks are the means around their 10% and 90% points. Its count includes its share of the bonds, so a formally empty shell has one too.", "Energies are from the Fermi level, and states are counted down to −12 eV, or −17 for Dy 5d, Ge 4s and Ge 4p. A shell may have gaps between its marks, so its centre is a mean and needn't be a level. Weight in a distant band can pull a mark far out, and the centre too.", "Densities of states are of both spins, and are converged to about 5%, except beside narrow peaks and in dips. Those at the Fermi level are averaged over about 0.1 eV, so beside a steep edge they take in its tail.", "The rest of the states lies in shells that aren't named, such as most elements' outer s, or in no orbital, as between the atoms. Most metals' empty p shells aren't projected on, so their neighbours' counts and shares take in part of that weight.", "The d shell of Dy is wide enough to take in part of the neighbours' states, so its weight in the filled states and at the Fermi level can be too high.", "The remaining notes are on the crystal's structure and ground state.", "Dy is calculated as trivalent, with its 4f electrons held in the core, so their moment and levels are left out. Its PAW file is pslibrary's, regenerated with an added f projector that was set by agreement with VASP.", "r²SCAN puts the magnetic metals Cr, Fe and Co too low in energy beside many of their compounds, so one that has been made can seem unstable, most of all where that element is among its competing phases.", "r²SCAN can give a metal moments that are too large, or that the real one lacks, and can choose the wrong order."], "caution": "The crystal's structure or ground state is in some doubt; see the notes after the results.", "values": {"filled_shells": {"Dy 5d": {"electrons_per_atom": 2.2, "centre_eV": -2.72, "lower_mark_eV": -8.5, "upper_mark_eV": -0.4}, "Fe 3d": {"electrons_per_atom": 7.0, "centre_eV": -2.12, "lower_mark_eV": -4.1, "upper_mark_eV": -0.6}, "Ge 4s": {"electrons_per_atom": 1.4, "centre_eV": -9.19, "lower_mark_eV": -11.3, "upper_mark_eV": -4.9}, "Ge 4p": {"electrons_per_atom": 2.9, "centre_eV": -3.46, "lower_mark_eV": -7.2, "upper_mark_eV": -1.2}}, "states_at_the_fermi_level_per_eV_per_atom": 0.47, "mean_states_per_eV_per_atom_in_ranges_from_the_fermi_level": {"−1.5 to 0 eV": 0.67, "−0.3 to 0 eV": 0.47, "0 to 0.3 eV": 0.39, "0 to 1.5 eV": 0.45}, "shares_at_the_fermi_level_percent": {"Fe 3d": 43, "Dy 5d": 25, "Ge 4p": 22, "Ge 4s": 3, "the rest": 6}, "states_at_the_fermi_level_per_eV_per_atom_of_its_element": {"Dy 5d": 0.48, "Fe 3d": 0.81, "Ge 4s": 0.031, "Ge 4p": 0.21}}, "structure": {"cell": {"a": 4.31, "b": 4.183, "c": 8.274, "beta": 103.54}, "sites": [["Dy", "2e", 0.14, 0.25, 0.2156], ["Fe", "2e", 0.3706, 0.25, 0.6231], ["Ge", "2e", 0.4193, 0.25, 0.9057], ["Ge", "2e", 0.8002, 0.25, 0.4996]], "relaxed_in": "r²SCAN", "starting_structure": "a calculated one from the Materials Project"}, "ground_state": {"method": "r²SCAN", "program": "our DFT code", "energy_above_hull_meV_per_atom": 83, "magnetic_order_without_4f_moments": "antiferromagnetic"}, "notes_on_the_results": {"notes": ["Within 1.5 eV of the Fermi level the density of states, per eV and atom and averaged over about 0.1 eV, is highest (0.88) at −0.55 eV. Within 1.5 eV of the Fermi level it is lowest (0.32) at +0.30 eV.", "The remaining notes are on the crystal's structure and ground state.", "The crystal's relaxation began in space group Cmcm with 8 atoms in the primitive cell, and didn't keep that symmetry.", "Against the structure on which the magnetic orders were first compared, the lowest one's relaxation strains the crystal by up to 3.1% and shifts atoms by up to 0.25 Å."]}, "run_times": {"this_property": ["Our DFT code, r²SCAN single point with density of states (16 atoms, 225 k-points, 1,024-point k-mesh for the density of states, spin-polarised): 1.9 min on 16 vCPUs (AMD EPYC)."]}}